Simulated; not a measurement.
{"formula": "K3NpSb2Se6", "space_group": "C2/m", "property": "band gap", "method": {"name": "HSE06, without phonons or spin–orbit coupling", "program": "dft", "known_error": "We have no test on such magnets, and in our tests on four magnetic dioxides of actinides HSE06 missed the measured gap by 0.3 eV on average."}, "notes": ["Whether the gap is direct is judged in the zone of the magnetic cell, which is twice as large as the crystal's primitive cell and folds its bands.", "Spin–orbit coupling, which is left out, splits a partly filled f shell, and may change this gap markedly.", "The remaining notes are on the crystal's structure and ground state.", "A partly filled 5f shell has several states in r²SCAN, and a calculation can end in one that is up to 0.1 eV per atom above the lowest, with another gap and another ranking of the magnetic orders.", "The ground state's moments on neptunium are the spins alone, without the orbital moments that spin–orbit coupling brings. The real moments on neptunium, and their order, may be quite different, or they may vanish.", "r²SCAN puts the filled 5f levels of neptunium too high and the empty ones too low, so the real gap may be much wider than r²SCAN's.", "r²SCAN+rVV10 can choose the wrong magnetic order, or give one to a crystal that really has none."], "caution": "The crystal's structure or ground state is in some doubt; see the notes after the results.", "values": {"band_gap_eV": 2.0, "gap_type": "direct", "least_direct_gap_eV": 2.0, "band_gap_with_spin_orbit_eV": null}, "structure": {"cell": {"a": 7.324, "b": 12.686, "c": 7.966, "beta": 107.85}, "sites": [["K", "2a", 0, 0, 0], ["K", "4g", 0, 0.3336, 0], ["Np", "2d", 0, 0.5, 0.5], ["Sb", "4h", 0, 0.1668, 0.5], ["Se", "4i", 0.2322, 0, 0.711], ["Se", "8j", 0.2394, 0.3309, 0.711]], "relaxed_in": "r²SCAN+rVV10", "starting_structure": "a calculated one from the Alexandria database"}, "ground_state": {"method": "r²SCAN+rVV10", "program": "dft", "energy_above_hull_meV_per_atom": 16, "band_gap_eV": 1.13, "band_gap_with_spin_orbit_eV": 0.85, "magnetic_order": "antiferromagnetic"}, "notes_on_the_results": {"notes": ["HSE06 with spin–orbit coupling isn't set up here for magnets. The change that the coupling makes in r²SCAN+rVV10 would leave a gap of 1.72 eV, but what it does to this partly filled shell there needn't hold in HSE06.", "The remaining notes are on the crystal's structure and ground state.", "The ground state's band edges weren't searched for again with spin–orbit coupling, so its gap with that may be too wide."]}, "run_times": {"this_property": ["HSE06 single point with band energies, 2 runs (24 atoms, 12 k-points, bands at 6 k-points, spin-polarised): 14 to 21 min each on 32 vCPUs (Intel Xeon).", "PBEsol+U single point, 2 runs (24 atoms, 4 k-points, spin-polarised): 25 s to 6.2 min each on 4 vCPUs (Intel Xeon).", "PBEsol+U search for the lowest filling of the orbitals (24 atoms, 4 k-points, spin-polarised, light settings): 6.6 min on 4 vCPUs (Intel Xeon).", "Together these used 20 vCPU-hours."]}}